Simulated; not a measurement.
{"formula": "Mg2Cd2Te3Se", "space_group": "C2", "property": "point defect", "of": {"defect": "Se vacancy"}, "method": {"name": "HSE06 supercell at one k-point, with the atoms held where r²SCAN+rVV10 left them after a search in PBEsol, and corrected for its size", "program": "VASP 6.6.1, with our DFT code for the band gap and the permittivities, and pydefect 0.10.1 for the correction", "known_error": "Seven anion vacancies' levels were 0.5 eV from measured ones on average."}, "notes": ["Charges from +2 to −2 were calculated, in a supercell of 48 atoms whose images lie 11.9 Å apart. There, at one mean-value k-point, away from Γ, VASP relaxed 13 defect structures with PBEsol, and then, with r²SCAN+rVV10, the best at each charge that the defect held. A relaxation stops, often at its first step in the second functional, once it is predicted to gain under 4 meV more in the first or 8 meV in the second, and that gain is counted. One that runs out of steps may have up to 50 meV left. The size correction (after Kumagai and Oba) uses a static permittivity of 8.5 to 8.6 by axis.", "The remaining notes are on the crystal's structure and ground state.", "The gap in r²SCAN+rVV10 is typically 20 to 30% too narrow, by our tests.", "With spin–orbit coupling a gap in r²SCAN+rVV10 is usually too narrow, so it needn't be nearer the real one than the gap without."], "values": {"host_band_gap_eV": 2.32, "stable_charges": [2, 0], "transition_levels": [{"charges": "+2/0", "above_valence_band_eV": 1.19, "below_conduction_band_eV": 1.13}]}, "structure": {"cell": {"a": 14.217, "b": 6.359, "c": 6.354, "beta": 116.51}, "sites": [["Mg", "4c", 0.1182, 0, 0.3837], ["Cd", "4c", 0.1219, 0.5252, 0.8632], ["Te", "2a", 0, 0.2572, 0], ["Te", "4c", 0.2498, 0.2652, 0.7406], ["Se", "2b", 0, 0.77, 0.5]], "relaxed_in": "r²SCAN+rVV10", "starting_structure": "a calculated one from the Open Quantum Materials Database"}, "ground_state": {"method": "r²SCAN+rVV10", "program": "our DFT code", "energy_above_hull_meV_per_atom": 42, "magnetic_order": "none"}, "notes_on_the_results": {"notes": ["VASP then ran HSE06 on five of the defect's structures and on the perfect cell, with the atoms held. Those are the states that were stable in r²SCAN or might become so, and the hybrid hasn't tested any other charge. The valence-band top is the perfect cell's highest level, moved by r²SCAN's step from its k-point to the true top, and the gap of 2.3 eV is HSE06's by our DFT code. These values leave out spin–orbit coupling, which narrows the ground state's gap by 0.20 eV.", "As the Fermi level rises through the gap, the defect's charge goes from +2 to 0. (+2/0) lies 1.19 eV above the valence-band top and 1.13 eV below the conduction-band bottom. It takes more than one electron at once (negative U), and there the charge +1 lies 0.49 eV higher. No negative state was found to be stable in the gap (though the crossing (0/−1) lies only 0.09 eV inside the conduction band).", "Counting from the valence-band top, the study from r²SCAN+rVV10's energies, in the same gap, has (+2/0) at 0.98 eV; (0/−1) at 2.28 eV.", "At a charge of +2, its 2 nearest Mg (at first 2.57 Å away) move about 0.85 Å outwards, and its 2 nearest Cd (at first 2.68 Å away) move about 0.8 Å outwards. At a charge of 0, its 2 nearest Mg (at first 2.57 Å away) move about 0.1 Å outwards, and its 2 nearest Cd (at first 2.68 Å away) move about 0.75 Å inwards."]}, "run_times": {"this_property": ["Our DFT code, r²SCAN single point, 2 runs (8 atoms): 16 s (32 k-points) and 25 s (147 k-points) on 4 vCPUs (Intel Xeon).", "Our DFT code, r²SCAN single point with band energies, 2 runs (8 atoms, 32 k-points): 8 s (bands at 5 k-points) and 28 s (bands at 85 k-points) on 4 vCPUs (Intel Xeon 6975P-C).", "Our DFT code, HSE06 single point (8 atoms, 32 k-points): 58 s on 16 vCPUs (AMD EPYC).", "Our DFT code, r²SCAN single point with band energies (8 atoms, 75 k-points, bands at 4 k-points): 17 s on 4 vCPUs (AMD EPYC).", "Our DFT code, r²SCAN DFPT Γ-point phonons, permittivity and Born charges with their ground state (8 atoms, 60 k-points, 6×6×6 k-mesh for the density and further k-points of its own for the field's response): 1.8 min on 16 vCPUs (AMD EPYC).", "pydefect, finite-size charge corrections, 18 runs: 2 to 3 s each on 4 vCPUs (AMD EPYC), summing to 42 s.", "Its runs, timed or not, include those on the perfect crystal, and the semilocal search for the defect's structures."]}}